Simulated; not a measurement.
{"formula": "Ni0.25Cu0.75WO4", "space_group": "P2/c", "property": "random alloy", "of": {"alloy": "Ni1-xCuxWO4", "x": 0.75}, "method": {"name": "r²SCAN+U (U = 2.4 eV on Ni and 3 eV on W) on a special quasirandom cell of 96 atoms, at 0 K and without the entropy of mixing; the gap is HSE06's without spin–orbit coupling, from that cell's highest filled level to its lowest empty one", "program": "The DFT code, and icet 4.0 for the arrangement", "known_error": "In our tests on 44 magnetic insulators of 3d metals, HSE06 missed the measured gap, mostly an edge of absorption, by 0.7 eV on average, and was usually too wide."}, "notes": ["The gap is that of one small arrangement, whose outermost levels may lie on a few atoms, so it can differ in a larger cell.", "In our tests two codes' mixing energies differed by up to 1.3 meV per atom, which here would be 0.04 eV in the interaction parameter.", "r²SCAN+U can choose the wrong magnetic order for an end member, or give one to a crystal that really has none.", "The cell holds only 4 Ni atoms, so it is a rough stand-in for a random alloy.", "The distances are means over each shared site's 6 nearest atoms in the structure that is given, and leave out any bond that the cell has formed since.", "The formation energy is relative to fcc Cu, Ni's fitted energy, W's fitted energy and O₂'s fitted energy.", "r²SCAN binds monovalent Cu in oxides too weakly against divalent Cu and the metal, by about 0.1 eV for each Cu atom in our test against measurement. So it makes Cu₂O unstable against CuO and Cu, though the real one is stable."], "caution": "Some of these results are doubtful; see the notes after them.", "values": {"band_gap_eV": 3.2, "mixing_energy_meV_per_atom": 7.1, "interaction_parameter_eV_per_shared_site": 0.227, "formation_energy_eV_per_atom": -1.783, "net_spin_moment_μB_per_atom": 0.0, "mean_sizes_of_spin_moments_in_atomic_spheres_μB": {"Cu": 0.69, "Ni": 1.69}, "density_g_per_cm3": 7.84, "volume_Å3_per_atom": 10.94, "volume_above_vegards_law_percent": -0.5, "mean_lengths_of_the_given_structures_bonds_Å": {"Ni–O": 2.08, "Cu–O": 2.1}}, "structure": {"cell": {"a": 4.664, "b": 5.786, "c": 4.891, "beta": 92.04}, "sites": [[{"Ni": 0.25, "Cu": 0.75}, "2e", 0, 0.1577, 0.25], ["W", "2f", 0.5, 0.6753, 0.25], ["O", "4g", 0.2411, 0.1299, 0.5873], ["O", "4g", 0.2832, 0.3934, 0.0636]], "relaxed_in": "r²SCAN+U", "starting_structure": "one between the relaxed NiWO4 and CuWO4, both begun in the structure of NiWO4, which is a measured one from the Crystallography Open Database"}, "ground_state": {"method": "r²SCAN+U", "program": "dft", "energy_above_hull_meV_per_atom": 13}, "notes_on_the_results": {"notes": ["The cell didn't keep the structure that is given, since it was strained by 5%, so its values are those of a distorted form.", "Among measured and predicted phases the hull is of WO3 (Pbcn), CuO (C2/c) and NiWO4 (P2/c), and lies 6 meV per atom below the end members in this structure, from which the mixing energy is taken.", "The cell's spins were started in the antiferromagnetic order that was found for CuWO4. No other start was tried, so a lower state may exist, and a real alloy's spins may be disordered. The mixing energy is taken from each end member's own lowest state, which for NiWO4 is antiferromagnetic.", "The search for the arrangement kept half of the Cu atoms on the sites of each direction of spin, as a random alloy has them on average.", "The structure is the supercell's average, in NiWO4's symmetry, and the atoms lie up to 0.18 Å from its sites. A learned potential took the relaxation's first steps, and DFT finished it."]}, "run_times": {"this_property": ["r²SCAN+U single point, 15 runs: from 8 s (12 atoms, 72 k-points, light settings) to 84 s (24 atoms, 150 k-points, spin-polarised) on 4 vCPUs, summing to 5.2 min.", "r²SCAN+U single point, 7 runs (spin-polarised): from 7 s (24 atoms, 36 k-points, light settings) to 16 min (96 atoms, 48 k-points) on 16 vCPUs, summing to 16 min.", "r²SCAN+U relaxation (12 atoms, 72 k-points, spin-polarised, 7 steps): 41 s on 4 vCPUs (Intel Xeon Platinum 8488C).", "r²SCAN+U relaxation (96 atoms, 12 k-points, spin-polarised, 7 steps): 36 min on 16 vCPUs (Intel Xeon).", "r²SCAN+U single point with band energies, 3 runs (24 atoms, spin-polarised): from 61 s (150 k-points, bands at 26 k-points) to 69 s (24 k-points, bands at 15 k-points) on 4 vCPUs, summing to 3.3 min.", "r²SCAN+U single point with band energies, 4 runs (96 atoms, 48 k-points, spin-polarised): from 11 min (bands at 15 k-points) to 36 min (bands at 66 k-points) on 16 vCPUs (Intel Xeon), summing to 76 min.", "r²SCAN+U+SOC single point with band energies (24 atoms, 24 k-points, bands at 15 k-points): 99 s on 16 vCPUs (AMD EPYC).", "The learned potential PET-MAD, first guess at the structure, which DFT may not use (12 atoms): 11 s on 4 vCPUs (AMD EPYC).", "r²SCAN+U single point, 8 runs (12 atoms): from 10 s (144 k-points, light settings) to 21 s (144 k-points, spin-polarised, light settings) on 4 vCPUs (AMD EPYC), summing to 2.0 min.", "r²SCAN+U single point, 19 runs (spin-polarised): from 11 s (24 atoms, 80 k-points, light settings) to 37 s (24 atoms, 144 k-points) on 16 vCPUs (AMD EPYC), summing to 5.0 min.", "r²SCAN+U relaxation, 4 runs (spin-polarised): from 16 s (12 atoms, 144 k-points, 7 steps) to 69 s (24 atoms, 144 k-points, 10 steps) on 16 vCPUs (AMD EPYC), summing to 2.8 min.", "r²SCAN+U single point with band energies, 3 runs (24 atoms, 144 k-points, spin-polarised): from 26 s (bands at 15 k-points) to 57 s (bands at 155 k-points) on 16 vCPUs (AMD EPYC), summing to 1.9 min.", "The learned potential PET-OMat, relaxations of the shaken end members, with the choice of their supercell (96 atoms): 56 s on 4 vCPUs (AMD EPYC).", "icet and the learned potential PET-OMat, search for a special quasirandom structure, and its relaxation to start DFT from, 2 runs (96 atoms): 78 to 85 s each on 4 vCPUs (AMD EPYC).", "HSE06 single point with band energies (96 atoms, 4 k-points, bands at 3 k-points, spin-polarised): 6.7 min on 32 vCPUs (Intel Xeon).", "Together these used 42 vCPU-hours.", "Of these, the runs added for a random alloy's supercell (methods run: r²SCAN+U, a learned potential, HSE06) used 41 vCPU-hours.", "A calculation may also rest on runs that weren't added for it.", "Its runs, timed or not, include those on its pure end members."]}}